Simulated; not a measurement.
{"step": "the O vacancy + H₂ → 2 H on its cations", "site": "a vacancy of O", "place": "1.3 Å into the amorphous Al₂O₃ from interface 2, amorphous InGaZn₄O₇ over amorphous Al₂O₃", "stack": "amorphous Al₂O₃ on amorphous InGaZn₄O₇", "series": ["the reactions of one O vacancy (at O135, a vacancy of O) in a stack of amorphous Al₂O₃ on amorphous InGaZn₄O₇, by the reagent", "the step the O vacancy + H₂ → 2 H on its cations, at the O vacancy of amorphous Al₂O₃ in a stack of amorphous Al₂O₃ on amorphous InGaZn₄O₇, by its depth at interface 2, amorphous InGaZn₄O₇ over amorphous Al₂O₃"], "model": "The clean cell has 273 atoms and is 11.0 × 11.0 Å in the plane. It repeats 14 Å of amorphous InGaZn₄O₇ and 11 Å of amorphous Al₂O₃, with no vacuum. The periodic stack has 14 Å of amorphous InGaZn₄O₇ and 11 Å of amorphous Al₂O₃, with two abrupt interfaces and no hydrogen. Both glasses were melted and quenched together, with walls to keep their cations from mixing, on the learned potential NEP89, and then annealed on the learned potential PET-MAD, while a restraint kept the layers from polarising along the normal. This one was chosen from 10 that r²SCAN relaxed, by their energies, gaps, built-in fields and odd coordinations. r²SCAN aged it by keeping whichever of 490 local disturbances lowered it, and relaxed its atoms and its period at a fixed area. The disorder of so small a cell leaves a built-in field of about 0.6 V/nm in the amorphous Al₂O₃, in r²SCAN. It is one model of many possible local structures.", "method": "Plane-wave PAW DFT in our DFT code, with waves that fade out about a cutoff of 510 eV and end at 561, the one k-point (¼, ¼, ¼) and 0.01 eV of Gaussian smearing. A model of springs sketched routes for this step, with its possible partners and the sides from which they meet. A learned potential followed those, and proposed 2 routes. The meta-GGA r²SCAN took a single point at each one's top, and relaxed the ends of each, with all atoms free in a fixed lattice. It ran a climbing-image nudged elastic band of five inner images on 2 of them, and the one with about the lowest top is given, with a preference for the named bonds and for low ends. The screened hybrid HSE06 then relaxed that route's ends and band again. The values in the double range-separated hybrid HISS are single points on HSE06's structures. The values in r²SCAN+rVV10 and the GGA RPBE are single points on r²SCAN's structures. The periodic images of each stage's fitted dipole are removed by this study's own model of layered dielectrics. Every functional's start, top and end were solved with a search for lower electronic states. This is one step at one site of one model, and another mechanism can be lower. The energies have no vibrations, tunnelling or temperature.", "known_errors": "Against 10 measured activation energies of H₂'s reaction with dangling bonds and of the H's loss, with zero-point terms, HSE06 was 0.35 eV off on average (16% of their size). That missed our marks, but beat predicting no change between like cases. The others' mean misses were: HISS 0.36 eV (17%), r²SCAN 0.39 eV (18%). At the Si and Ge of a channel, its barriers counted from H₂ in the gas were on average 0.33 eV too low (21%), and its energies to free an H atom 0.48 eV too high (18%). Some of the measured barriers count from H₂ dissolved in the oxide, which could move that first error by 0.1 eV (6%) either way. Those are all in Si, SiGe, SiC or SiO₂, and no other material's, passivant's or step's energy was checked. In 162 cases drawn at random, a wider search from another seed found a top over 0.1 eV lower in r²SCAN for 11, by up to 1.05 eV (65% of its barrier). In 124 cases, VASP's r²SCAN barrier on the same structures differed by 0.01 eV on average (0.9%). A site alone was relaxed once from the clean stack's structure, with no search for lower forms. ", "notes": ["In HSE06 and r²SCAN the program warned that an end may lie above its minimum, which would make the barrier from it too low.", "The two paths differ in whether Zn60–O253 and In20–O120 change, so some of the functionals' spread may come from that."], "conventions": "The reaction energy is the end's less the start's. Each is this route's own local minimum, with the reactants or the products side by side, and their lowest form can lie well under it. Atoms keep their numbers in the clean stack, but for added ones and the site's own H, which follow those, and z runs across the layers. Each near atom is given in one periodic image, so a bond may cross the cell's edge. An IAO charge is an atom's charge in our DFT code's intrinsic atomic orbitals.", "bonds_in_HSE06": {"broken": ["In20–Al152", "Zn43–O89", "Zn43–O117", "Zn60–O253", "Al154–O272", "Al171–O250", "H274–H275"], "formed": ["In20–O120", "In20–O139", "Zn26–H275", "Zn43–O235", "Zn43–H275", "Al152–H274", "Al154–H274"]}, "barrier_eV": {"HSE06": 0.77, "HISS": 0.81}, "reverse_barrier_eV": {"HSE06": 1.36, "HISS": 1.58}, "reaction_energy_eV": {"HSE06": -0.59, "HISS": -0.78}, "agreement_of_the_functionals": {"spread_of_the_barrier": "0.16 eV, or 21% of HSE06's barrier", "all_give_the_reaction_energy_one_sign": true}, "paths": {"HSE06": {"distance_along_it_angstrom": [0.0, 0.88, 1.92, 3.58, 4.85, 5.41, 6.54], "uncorrected_energy_eV": [0.0, 0.17, 0.09, 0.75, -0.6, -0.65, -0.64], "lengths_angstrom": {"In20–O120": [2.59, 2.56, 2.5, 2.39, 2.24, 2.24, 2.21], "In20–O139": [3.15, 3.12, 2.57, 2.23, 2.2, 2.24, 2.18], "In20–Al152": [2.7, 2.72, 2.82, 3.02, 3.23, 3.22, 3.43], "In20–H274": [2.91, 2.7, 2.83, 2.2, 2.0, 2.13, 2.85], "Zn26–H275": [2.52, 2.43, 2.62, 2.66, 1.92, 1.76, 1.77], "Zn43–O89": [2.21, 2.18, 2.33, 3.41, 3.34, 3.24, 3.31], "Zn43–O117": [2.1, 2.08, 2.09, 2.8, 2.73, 2.63, 2.75], "Zn43–O235": [2.7, 2.71, 2.6, 2.22, 2.21, 2.19, 2.21], "Zn43–H275": [2.51, 2.24, 2.5, 1.82, 1.63, 1.66, 1.65], "Zn60–O253": [2.25, 2.25, 2.56, 2.75, 2.72, 2.74, 2.75], "Al152–H274": [3.08, 2.69, 2.77, 1.99, 1.69, 1.67, 1.64], "Al154–O272": [2.01, 2.01, 2.02, 2.04, 2.03, 2.22, 2.98], "Al154–H274": [3.41, 2.96, 3.37, 3.12, 3.15, 2.92, 1.94], "Al154–H275": [2.86, 3.45, 2.93, 3.18, 3.23, 3.17, 2.86], "Al171–O250": [2.09, 2.09, 2.11, 2.12, 2.11, 2.32, 2.68], "H274–H275": [0.76, 0.75, 0.76, 1.01, 2.34, 2.56, 2.5]}}}, "rates": {"about": "Estimates as (kT/h) exp(−barrier/kT), with any zero-point term above, and with no entropy or tunnelling. They are for atoms that already lie as at that end, so the supply of a reactant isn't in them. A barrier under 0.15 eV has none, nor has a path with no top between its ends, or an end that is held or that lies over a dip. The isotope ratio is from the harmonic partition functions of the modes above. An error of 0.1 eV is a factor of 18 at 125 °C, and of 6 at 400 °C.", "forward at 125 °C": {"log10_per_second": {"HSE06": 4.7, "HISS": 4.2}, "spread_in_decades": 2.0, "rate_over_that_with_D_for_every_moving_H": 3.0}, "forward at 400 °C": {"log10_per_second": {"HSE06": 8.3, "HISS": 8.0}, "spread_in_decades": 1.2, "rate_over_that_with_D_for_every_moving_H": 1.9}, "reverse at 125 °C": {"log10_per_second": {"HSE06": -3.0, "HISS": -5.8}, "spread_in_decades": 6.2, "rate_over_that_with_D_for_every_moving_H": 1.9}, "reverse at 400 °C": {"log10_per_second": {"HSE06": 3.7, "HISS": 2.1}, "spread_in_decades": 3.6, "rate_over_that_with_D_for_every_moving_H": 1.3}}, "electrons_in_HSE06": {"gap of amorphous InGaZn₄O₇, eV": 2.47, "start": {"iao_charges": {"H274": -0.08, "H275": 0.05, "Al152": 1.06, "Al154": 1.31, "In20": 0.75}, "localised orbitals over the valence edge of amorphous InGaZn₄O₇": [{"eV": 1.5, "spin": "both", "filling": 1.0, "largest_shares": {"In20": 0.3, "Al152": 0.16, "O113": 0.13, "O109": 0.07}}]}, "top": {"iao_charges": {"H274": 0.0, "H275": -0.34, "Al152": 1.11, "Al154": 1.31, "In20": 0.91}, "localised orbitals over the valence edge of amorphous InGaZn₄O₇": [{"eV": 1.9, "spin": "both", "filling": 1.0, "largest_shares": {"H275": 0.18, "H274": 0.15, "In20": 0.14, "Al152": 0.08}}]}, "end": {"iao_charges": {"H274": -0.27, "H275": -0.55, "Al152": 1.18, "Al154": 1.27, "In20": 1.23}, "localised orbitals over the valence edge of amorphous InGaZn₄O₇": [{"eV": 0.58, "spin": "both", "filling": 1.0, "largest_shares": {"H275": 0.3, "O226": 0.12, "O223": 0.08, "Zn43": 0.08}}]}}, "ends_in_HSE06": {"start": [{"atom": "H274", "bonds_angstrom": {"H275": 0.759}}, {"atom": "H275", "bonds_angstrom": {"H274": 0.759}}, {"atom": "Al152", "bonds_angstrom": {"O113": 1.781, "O221": 1.805, "O129": 1.836, "In20": 2.703}, "bond_angles_degrees": [79.5, 95.4, 109.1, 110.3, 122.7, 140.0]}, {"atom": "Al154", "bonds_angstrom": {"O254": 1.773, "O223": 1.8, "O233": 1.803, "O267": 1.876, "O272": 2.011}}, {"atom": "In20", "bonds_angstrom": {"O240": 2.222, "O109": 2.251, "O226": 2.433, "Al152": 2.703}, "bond_angles_degrees": [77.2, 83.4, 92.0, 114.6, 141.1, 161.3]}], "end": [{"atom": "H274", "bonds_angstrom": {"Al152": 1.645, "Al154": 1.939}, "bond_angles_degrees": [136.4]}, {"atom": "H275", "bonds_angstrom": {"Zn43": 1.647, "Zn26": 1.773}, "bond_angles_degrees": [104.2]}, {"atom": "Al152", "bonds_angstrom": {"H274": 1.645, "O221": 1.772, "O113": 1.781, "O129": 1.82}, "bond_angles_degrees": [100.6, 103.8, 103.9, 113.5, 115.2, 117.0]}, {"atom": "Al154", "bonds_angstrom": {"O223": 1.776, "O254": 1.78, "O233": 1.825, "O267": 1.875, "H274": 1.939}}, {"atom": "In20", "bonds_angstrom": {"O109": 2.12, "O226": 2.139, "O139": 2.183, "O120": 2.206, "O240": 2.234}}]}, "near_atoms_in_HSE06_angstrom": {"start": {"H275": [-0.42, 0.41, -0.4], "H274": [-0.21, 0.22, 0.31], "Zn43": [-2.58, 0.8, 0.8], "O223": [-0.51, 0.8, -2.16], "Zn58": [-1.3, -1.87, 0.44], "O226": [1.18, 1.07, 1.89], "O95": [-1.85, -0.63, 1.83], "Al152": [1.28, -2.09, -1.06], "Zn26": [0.28, 2.49, 0.85], "Zn59": [-0.37, 0.31, 2.77], "O113": [0.59, -2.57, 0.51], "O235": [-2.44, -1.08, -1.13], "In20": [2.61, -0.42, 0.6], "O221": [-0.01, -2.05, -2.33], "Al159": [-1.43, -0.8, -2.68], "O267": [0.95, 2.8, -0.99], "Al154": [1.01, 1.71, -2.51], "O141": [-1.63, 2.67, 1.15], "O217": [-2.83, 1.66, -0.95], "O254": [2.71, 1.53, -2.04], "Al177": [2.85, 2.63, -0.53], "O240": [3.74, 1.49, 0.58], "O129": [2.78, -2.88, -1.76], "O117": [-4.42, -0.06, 0.25], "O233": [1.01, 1.15, -4.23], "O120": [2.98, -2.21, 2.44], "O109": [4.4, -1.59, -0.08], "O139": [4.07, 0.54, 3.21], "O100": [3.62, -0.76, -3.09], "O272": [0.63, 3.5, -3.34], "Al169": [4.28, -1.75, -1.83], "O89": [-3.92, 1.41, 2.45], "Al171": [0.11, 2.67, -4.85], "O250": [0.13, 4.65, -5.54], "Zn60": [-3.86, 4.07, 5.7], "O253": [-4.06, 3.26, 7.79]}, "top, those over 0.1 Å from the start": {"H275": [0.0, 0.0, 0.0], "H274": [0.95, -0.31, -0.12], "Zn43": [-1.71, 0.59, 0.2], "Zn58": [-1.23, -1.98, 0.56], "O113": [0.65, -2.69, 0.54], "In20": [2.83, -0.44, 1.01], "O120": [3.0, -2.33, 2.47], "O139": [3.79, 0.29, 2.89], "O89": [-4.04, 1.45, 2.54], "Zn60": [-3.75, 4.12, 5.47], "O253": [-4.03, 3.17, 8.04]}, "end, those over 0.1 Å from the start": {"H275": [-0.15, 0.52, 0.28], "H274": [1.61, -0.43, -1.21], "Zn43": [-1.8, 0.54, 0.24], "O223": [-0.62, 0.64, -2.12], "Zn58": [-1.19, -1.98, 0.58], "O226": [1.4, 0.87, 1.97], "Al152": [1.22, -2.02, -1.2], "Zn26": [0.28, 2.19, 0.68], "O113": [0.81, -2.25, 0.52], "In20": [2.95, -0.44, 1.3], "O221": [-0.11, -2.14, -2.36], "Al159": [-1.54, -0.88, -2.69], "O267": [0.96, 2.67, -1.15], "Al154": [1.08, 1.14, -2.22], "O141": [-1.56, 2.74, 1.13], "O254": [2.82, 1.44, -1.97], "O233": [1.04, 1.01, -4.04], "O120": [3.04, -2.29, 2.5], "O109": [4.23, -1.49, -0.03], "O139": [3.98, 0.36, 3.06], "O272": [0.48, 3.75, -3.52], "Al169": [4.18, -1.68, -1.82], "O89": [-4.01, 1.44, 2.54], "Al171": [0.17, 2.48, -4.67], "O250": [0.24, 4.89, -5.83], "Zn60": [-3.72, 4.11, 5.46], "O253": [-4.03, 3.17, 8.02]}}, "run_times": ["r²SCAN relaxation in our DFT code (273 atoms): 41 s on 16 vCPUs (AMD EPYC).", "r²SCAN single point with a search for lower states in our DFT code, 5 runs (272 to 274 atoms): 142 to 165 s each on 16 vCPUs (AMD EPYC).", "sketches of the reaction's routes from a model of springs: 5 s on 2 vCPUs (AMD EPYC).", "searches for saddles and their ends with a learned potential, and not DFT (274 atoms): 102 s on one shared H100.", "r²SCAN single point in our DFT code, 2 runs (274 atoms): 47 to 64 s each on 16 vCPUs (AMD EPYC).", "r²SCAN relaxation of a reaction's end in our DFT code, 5 runs (272 to 274 atoms): 186 to 439 s each on 16 vCPUs (Intel Xeon).", "r²SCAN elastic band in our DFT code, 2 runs (274 atoms): 1,105 to 1,648 s each on 16 vCPUs (AMD EPYC).", "HSE06 relaxation in our DFT code (273 atoms): 400 s on 16 vCPUs (AMD EPYC).", "HSE06 single point with a search for lower states in our DFT code (273 atoms): 607 s on 32 vCPUs (AMD EPYC).", "HSE06 relaxation of a reaction's end in our DFT code, 3 runs (272 to 274 atoms): 16 to 24 s each on one H200.", "HSE06 elastic band in our DFT code (274 atoms): 134 s on one H200.", "HSE06 single point with a search for lower states in our DFT code, 4 runs (272 to 274 atoms): 35 to 45 s each on one H200.", "HISS single point with a search for lower states in our DFT code, 4 runs (272 to 274 atoms): 53 to 83 s each on one H200.", "HISS single point with a search for lower states in our DFT code (273 atoms): 625 s on 32 vCPUs (AMD EPYC).", "RPBE single point with a search for lower states in our DFT code, 5 runs (272 to 274 atoms): 97 to 209 s each on 16 vCPUs (AMD EPYC, Intel Xeon).", "r²SCAN+rVV10 single point with a search for lower states in our DFT code, 5 runs (272 to 274 atoms): 138 to 248 s each on 16 vCPUs (AMD EPYC, Intel Xeon).", "r²SCAN displacements of hydrogen in our DFT code, 3 runs (274 atoms): 320 to 639 s each on 16 vCPUs (AMD EPYC, Intel Xeon)."]}